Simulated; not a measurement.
{"material": "amorphous Hf₅₇La₄₃ oxide", "nominal_atomic_percent": {"Hf": 20.47, "La": 15.44, "O": 64.09}, "how_its_cells_were_made": "The learned potential PET-MAD-S 1.6 cooled 6 melts of about 103 atoms (starting temperature 4400 to 4500 K) at 97 to 99 K/ps, with its pressure corrected to DFT's, to 45% of their starting temperature, and then to 300 K in a few ps. VASP, in r²SCAN+rVV10 without spin, then relaxed each glass's atoms and volume at 0 K. Springs kept the hot anions from pairing. So fast a quench leaves more disorder than a real glass has, and the composition may really crystallise or unmix.", "cell": "Number 4 of 6. One cell's values scatter about the glass's.", "atoms_in_the_cell": {"Hf": 21, "La": 16, "O": 66}, "structure": {"method": "A learned potential's quench, last relaxed in r²SCAN+rVV10 by our DFT code.", "cubic_cell_side_angstrom": 11.352, "positions_angstrom": {"Hf": [[3.99, 9.8, 6.66], [11.04, 3.18, 0.44], [2.45, 8.53, 4.14], [2.68, 5.01, 2.89], [8.06, 5.24, 1.7], [9.89, 9.3, 4.9], [9.91, 6.01, 6.95], [5.3, 4.95, 0.24], [6.98, 0.0, 4.54], [7.73, 1.42, 7.75], [7.68, 4.47, 8.8], [5.76, 10.8, 10.34], [5.28, 7.44, 8.82], [1.39, 2.06, 3.14], [3.81, 0.97, 4.73], [2.46, 10.62, 9.5], [10.02, 0.6, 2.7], [4.57, 10.47, 2.1], [10.96, 3.46, 8.67], [4.36, 6.59, 5.86], [0.69, 9.73, 1.7]], "La": [[10.45, 6.79, 10.62], [2.5, 5.07, 9.53], [1.06, 8.05, 7.89], [5.56, 3.69, 4.05], [2.9, 7.7, 0.5], [1.5, 4.01, 5.99], [8.12, 9.15, 1.05], [10.82, 6.55, 3.03], [8.35, 8.99, 8.07], [0.33, 0.36, 6.61], [9.18, 3.57, 4.79], [4.28, 2.16, 8.17], [7.07, 7.63, 4.33], [10.05, 11.33, 10.28], [7.26, 1.9, 1.11], [3.61, 2.1, 0.66]], "O": [[3.91, 6.13, 7.81], [0.39, 8.88, 3.72], [10.71, 2.35, 3.4], [3.85, 0.58, 10.08], [6.15, 0.45, 8.58], [10.88, 2.7, 6.78], [7.72, 1.56, 5.74], [9.07, 8.53, 3.21], [1.78, 1.63, 5.08], [6.93, 6.37, 8.66], [8.67, 6.97, 0.86], [6.14, 9.84, 3.15], [5.35, 3.33, 1.46], [2.79, 9.36, 2.31], [6.45, 3.09, 8.06], [8.03, 0.38, 2.81], [3.3, 3.07, 3.22], [10.05, 4.75, 1.24], [5.26, 11.11, 5.79], [0.37, 4.52, 10.42], [8.59, 5.81, 3.52], [1.91, 3.19, 8.19], [5.36, 0.5, 0.86], [7.9, 9.8, 5.49], [1.53, 7.21, 10.03], [8.45, 4.67, 6.78], [2.95, 10.38, 4.97], [9.06, 11.26, 8.06], [6.33, 9.05, 9.49], [9.29, 9.06, 10.32], [8.9, 2.63, 8.89], [11.24, 2.04, 10.04], [3.24, 5.23, 0.95], [7.72, 3.44, 2.85], [9.68, 1.71, 0.89], [4.4, 7.86, 4.25], [0.68, 0.23, 2.59], [11.22, 9.43, 6.4], [10.17, 10.4, 1.29], [9.09, 7.57, 5.92], [3.25, 0.63, 2.71], [1.69, 10.13, 11.32], [0.63, 10.61, 8.77], [7.23, 4.42, 10.99], [10.2, 7.55, 8.32], [4.32, 3.63, 10.23], [0.54, 5.46, 7.67], [2.01, 6.87, 3.01], [7.58, 11.24, 10.99], [5.58, 1.29, 3.72], [9.62, 5.07, 8.98], [10.12, 11.27, 4.64], [2.95, 0.01, 7.52], [6.13, 5.91, 1.86], [4.24, 2.57, 5.86], [10.8, 5.34, 5.26], [6.01, 5.72, 5.26], [2.69, 8.09, 6.16], [3.3, 5.22, 4.84], [4.77, 9.43, 0.38], [4.58, 6.58, 10.5], [0.32, 7.84, 1.11], [3.5, 9.08, 8.76], [0.96, 4.28, 3.28], [1.39, 2.58, 1.15], [5.41, 8.25, 6.86]]}}, "density": {"method": "The volume that VASP's r²SCAN+rVV10 gave after the learned potential's quench.", "known_error": "It was 4% from the measured density (root mean square) in 45 oxide glasses and dense films.", "g_per_cm3": 7.97}, "thermal_conductivity": {"method": "Calculated by the harmonic theory of Allen and Feldman, in r²SCAN+rVV10 without spin, by our plane-wave PAW DFT code. That relaxed the cell's atoms again at its volume, to 0.003 eV/Å, and found its force constants by perturbation theory, at 500 eV and Γ. They were interpolated to 4×4×4 wavevectors, with the long-ranged forces of the Born charges. A mode's diffusivity sums its couplings to the others by the heat flux, and we gave that sum's delta function a Gaussian's standard deviation of 0.92 meV, which is four spacings of the lower half of the modes. The modes have Bose–Einstein statistics, and the structure is frozen at every temperature. Anharmonicity, the long free paths of sound waves, any electrons' heat and a film's interfaces are left out.", "known_error": "It usually reads low, and it failed its check on films. For about 55 bulk oxide glasses at room temperature, it gave a median 0.8 of the measured value, and 0.65 to 1.1 for eight in ten. About a quarter of those were measured as diffusivities, which we multiplied by our own heat capacities. For 19 oxide and nitride films the median was 0.8 too, but that range was 0.5 to 1.6, and it predicted the changes between one laboratory's films no better than assuming none. In–Zn and In–Ga–Zn oxides read 0.45 to 0.75, and no oxide of Hf or Zr could be checked. Other temperatures are nearly unchecked, and the cold values can be much lower still, as Si₃N₄'s was at 100 K.", "at_300_k_w_per_m_k": 0.787, "along_x_y_and_z_at_300_k_w_per_m_k": [0.785, 0.788, 0.789], "by_temperature_w_per_m_k": {"100 K": 0.422, "150 K": 0.565, "200 K": 0.668, "250 K": 0.738, "300 K": 0.787, "400 K": 0.847, "500 K": 0.879, "600 K": 0.898}}, "dielectric_response": {"method": "Perturbation theory in r²SCAN+rVV10 by our DFT code, on a shifted 2×2×2 mesh, with the ions' part from the harmonic modes at Γ. One soft mode can dominate that part in a cell.", "known_error": "These weren't themselves checked against measurements. In 356 oxide cells both constants were a median 2% above those of a method in VASP, whose static constant erred by about 25% against measured oxides. That one was 1.6 to 1.8 times too high for five of nine films with much La or Zr, and only 0.4 to 0.6 of the four highest measured constants, those of Nb₂O₅, SrTa₂O₆, LaLuO₃ and a bismuth borate.", "electronic_dielectric_constant": 4.29, "static_dielectric_constant": 22.4, "mean_born_charges_e": {"Hf": 4.81, "La": 4.22, "O": -2.56}}, "run_times": ["r²SCAN+rVV10 relaxation, perturbation theory with a field and Allen–Feldman sums in our DFT code (103 atoms): 1,020 s on 16 vCPUs (AMD EPYC)."]}